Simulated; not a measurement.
{"formula": "GaZr2(PO4)3", "space_group": "R-3c", "property": "surface energy and band edges", "of": {"face": "(1 0 -1 4)", "termination": "ZrO2, with O at 0.31 Å beneath it as cut"}, "method": {"name": "r²SCAN on a slab, with HSE06 for the band edges that are marked so", "program": "dft", "known_error": "In our tests on ten faces, ionisation energies were on average 0.4 eV off in HSE06 and 0.8 in r²SCAN, and up to 1.1 and 1.7 too low (MgO), and seven faces' affinities 0.3 and 0.4 eV off on average, and up to 0.9 and 1.2; the surface energy is untested."}, "notes": ["The band edges are the crystal's own, and leave out the face's states in the gap.", "The cut breaks 7.1 Zr–O (2.09 Å) and 3.5 Ga–O (2.77 Å) bonds per nm², for the two new faces together.", "The slab is bare and stoichiometric. A learned potential (PET-OMat) chose its cut and starting positions, from which r²SCAN relaxed it, with its middle held. A reconstruction may have been missed.", "The remaining notes are on the crystal's structure and ground state.", "The gap in r²SCAN is typically 20 to 30% too narrow, by our tests."], "caution": "Some of these results are doubtful; see the notes after them.", "structure": {"cell": {"a": 8.8, "c": 23.79}, "sites": [["Ga", "6b", 0, 0, 0], ["Zr", "12c", 0, 0, 0.1486], ["P", "18e", 0.2879, 0, 0.25], ["O", "36f", 0.0255, 0.1977, 0.906], ["O", "36f", 0.0357, 0.2077, 0.1981]], "relaxed_in": "r²SCAN", "starting_structure": "a calculated one from the Materials Project", "slab": {"atoms": 180, "thickness_A": 23.4, "surface_cell": {"a": 8.8, "b": 12.89, "gamma": 90.0}}}, "values": {"surface_energy_J_per_m2": 0.8, "ionisation_energy_eV": 6.49, "electron_affinity_eV": 1.66, "ionisation_energy_hse06_eV": 6.98, "electron_affinity_hse06_eV": 1.24, "gap_at_face_eV": 2.66, "filled_surface_states_above_valence_top_eV": 1.21, "empty_surface_states_below_conduction_bottom_eV": 0.96, "tensile_surface_stress_averaged_over_directions_N_per_m": 0.5, "outer_atoms_move_out_from_slab_middle_A": {"Zr": -0.31, "O": 0.15}}, "ground_state": {"method": "r²SCAN", "program": "dft", "energy_above_hull_meV_per_atom": 44, "magnetic_order": "none"}, "notes_on_the_results": {"notes": ["Relaxing moves Ga atoms by up to 1.5 Å, so the values are of a face that has rearranged, and may no longer end as it was cut.", "The surface stress isn't converged with thickness: a thinner slab gives 0.8 N/m."]}, "run_times": {"this_property": ["The learned potential PET-OMat, first guess at the structure, which DFT may not use (36 atoms): 13 s on 4 vCPUs (Intel Xeon).", "The learned potential PET-OMat, screening and relaxations of candidate slabs, 4 runs: from 6.8 min (at most 128 atoms, 1 face) to 21 min (at most 200 atoms, 6 faces) on 16 vCPUs (AMD EPYC), summing to 52 min.", "r²SCAN relaxation in a fixed cell, 6 runs (4 k-points, cell with vacuum): from 45 s (72 atoms, 10 steps) to 2.9 min (180 atoms, 12 steps) on 16 vCPUs (AMD EPYC), summing to 9.8 min.", "r²SCAN single point, 9 runs (cell with vacuum): from 19 s (108 atoms, 2 k-points) to 87 s (180 atoms, 6 k-points) on 16 vCPUs (AMD EPYC), summing to 6.2 min.", "r²SCAN single point, 3 runs (36 atoms, 36 k-points): 35 to 42 s each on 4 vCPUs (AMD EPYC), summing to 1.9 min.", "r²SCAN single point with band energies, 3 runs (bands at 14 k-points, cell with vacuum): from 1.9 min (108 atoms, 9 k-points) to 2.9 min (180 atoms, 6 k-points) on 16 vCPUs (AMD EPYC), summing to 7.5 min.", "r²SCAN single point with band energies (36 atoms, 16 k-points, bands at 1 k-point): 16 s on 4 vCPUs (AMD EPYC).", "HSE06 single point with band energies (36 atoms, 16 k-points, bands at 2 k-points): 44 s on 16 vCPUs (AMD EPYC).", "HSE06 single point, 3 runs (cell with vacuum): from 97 s (72 atoms, 4 k-points) to 2.2 min (108 atoms, 2 k-points) on 16 vCPUs (AMD EPYC), summing to 6.0 min.", "Together these used 22 vCPU-hours.", "These runs were for 3 cuts of its faces together."]}}